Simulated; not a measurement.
{"title": "A matched pair for the selective deposition of HfO₂: HfCl₄, with butanal as the inhibitor, on Ru(0001) and on HfO₂", "precursor": "HfCl₄ [hafnium tetrachloride]", "inhibitor": "butanal", "co-reactant": "H₂O [water]", "series": ["Selective deposition: each precursor, after butanal, on two surfaces. The first is bare Ru(0001), and the second is amorphous HfO₂ with 6.7 OH per nm²", "Selective deposition: HfCl₄ [hafnium tetrachloride], after each inhibitor, on two surfaces. The first is bare Ru(0001), and the second is amorphous HfO₂ with 6.7 OH per nm²"], "method": "Plane-wave PAW DFT, on periodic slabs. Learned potentials quenched any glass and proposed the poses and paths, and r²SCAN+rVV10 refined the lowest, so it gives the structures, bond lengths and charges. The other functionals' energies are single points on those structures, with hybrids only where the slab has a gap. A lower pose or path may exist, and only a few sorts of first reaction were searched. On a layer those were up to three sorts at what is left of the surface, and one attack on the inhibitor.", "known_errors": "Such calculations failed our test of whether they predict a measured selectivity. A kinetic rule, which we fixed beforehand, turned their energies into a call of growth on one surface, on the other, or with no selectivity. It was right for 22 of 50 published cases (44%), where always saying “no selectivity” is right for 25. Of the 25 selective cases it got 6 and had 3 backwards, and it called 9 of the other 25 selective. Where all the functionals agreed it was right for 19 of 38. On 24 further cases it got 11, as does that same guess. This tests the slabs, the energies and that rule together, and says nothing of any one energy's accuracy. The simpler comparisons of rates that are given here weren't tested themselves, and neither they nor the methods' agreement should be read as a forecast of whether or where a film grows. Each surface is one small, ideal patch, which is taken to stay as it is. A rate is that of the most reactive site that was found, however scarce, so a face with few such sites can seem as reactive as one with many. Steps, grain boundaries, dirt, later reactions, the precursor's decomposition in the gas and the growth of nuclei are left out, so a ratio of first steps' rates isn't a film's selectivity. This method's transition states missed our check against measurements: r²SCAN+rVV10 put 18 of 19, mostly of small molecules on silicon and metals, lower against the gas than experiments do, and was off by 0.38 eV on average (76% of their mean size, or 3.7 decades in a rate at 250 °C), and rev-vdW-DF2 by 0.30 eV (59%). A second check judged r²SCAN+rVV10's mean errors by pass marks that we fixed beforehand. Its measurements are mostly of small molecules, and its desorptions mostly of weakly bound ones, near 200 K. The 55 free-energy barriers to desorption from metals were 22% off, mostly too high, which passes, but is no better than guessing one value for all (rev-vdW-DF2 was 30% off, mostly too low, and misses). Without Au and Ag r²SCAN+rVV10's error is 32%, which would miss. The 31 on bare oxides and graphite were 18% off, which passes (rev-vdW-DF2 was 29% off, and misses). The 20 prefactors of desorption were 1.5 decades off, mostly too high, which only just passes, but is no better than guessing one value for all. The 16 free-energy barriers to a first reaction on metals were 26% off, mostly too low, which misses (rev-vdW-DF2 was 26% off, mostly too low, and misses). The 14 free-energy barriers to a layer's decomposition on metals were 51% off, mostly too high, which misses, and is no better than guessing one value for all (rev-vdW-DF2 was 50% off, and misses). The worst was four times too high, in a perfect layer that left its fragments no free site, and 3 more layers gave no value. The 10 chances that a precursor reacts at a collision were 4.2 decades off, too high in 8, which misses, and is no better than guessing one value for all (rev-vdW-DF2 was 4.0 decades off, too high in 8, and misses). About half of those references are our estimates from the dose that saturates a face, whereas the calculation is for its best site. The 12 chances that H₂ or CH₄ reacts at a collision with a metal were 1.6 decades off, too high in 12, which passes (rev-vdW-DF2 was 1.0 decades off, too high in 10, and passes). The 43 full layers' densities were 27% off, which misses. On metals the outcome was right for 42 of 43 molecules that react on heating, and 18 of 27 that leave whole, which misses. Another 5 of its slowest cases hadn't ended. No rate was checked for a precursor of Mo, Ru or Hf, on a native oxide, or for any precursor on a layer.", "definitions": "Energies are electronic ones, in eV, with no zero-point term. A binding energy, a top and a reaction energy count from the surface and the molecule apart, and are negative where they lie lower. A reaction's top is its highest saddle, or what stands in for one, and its products may lie higher still. Its barrier is that top above the whole molecule's bound state, as it's given. No barrier was searched between that state and the gas or a path's start, so the desorption barrier is taken as the binding's size. A reaction's values are those of the site where its path was followed, and its product may lie lower at another. A table of the fastest reaction's rates takes each method's own fastest at each temperature. But on a layer each reaction's way in from the gas was followed too, and gives the top where it's the harder step. A layer's loss counts from the intact layer, with any co-reactant apart. It's that of one of the better-held molecules, so a weaker one may go sooner, and the last ones later. A method that has no value for it is given r²SCAN+rVV10's in the fates. Those and the uptakes are a freshly dosed layer's, before any co-reactant. A star marks what is bound to the surface, and ·H a molecule or ligand that has taken up a hydrogen.", "rates": {"about": "Rates are by transition-state theory, from each named method's energies on r²SCAN+rVV10's structures, with a value for each temperature. The spread is the range of the methods' logarithms. rev-vdW-DF2 and optB88-vdW are close kin, so their agreement shows little. Gases are ideal, with their translation, rigid rotation, symmetry number and spin. Calculated vibrations are r²SCAN+rVV10's harmonic ones, of the whole molecule and of the surface's light atoms that it engages. A small imaginary one counts as real, and any under 50 cm⁻¹ is raised to that. Vibrations from the clean face are r²SCAN+rVV10's harmonic ones for the same sort of state without the inhibitor, so they leave out any entropy that crowding takes. Estimated vibrations come from a rule of ours, which turns a gas's rigid motions into soft vibrations and is fitted to calculated ones, so their prefactors are only typical ones. On 919 calculated states, most of them outside that fit, it misses the free energy's thermal part by 12% on average (about 13-fold in a rate at 280 °C), and by far more with bulky ligands, so it's shifted to match a like calculated state where there is one. Every site is taken to cover 0.2 nm², to match the calculated one, to ignore its neighbours and to trap each molecule that strikes it while it's empty. Desorption follows from that by detailed balance. “At once” marks a constant over kT/h, about 10¹³ s⁻¹, where this theory fails and no spread is given. A reaction's rate is how fast an unreacted site is converted for good, if that were its only reaction. A product can fall back until its by-product leaves, or until a further step uses it up, which is assumed to take a second. Only the time that a site spends unreacted is counted, so a rate can exceed that step's. A layer's group that leaves as a molecule counts as lost only once it's in the gas. An H atom that splits off an arriving molecule on a metal is assumed not to return. The rate includes the wait for a molecule, so it can't exceed the collisions, and methods that all reach that limit may still differ on the barrier. Tunnelling, other conformers and a weakly bound molecule's free gliding are left out, so the spread isn't the whole error. These are single steps on an ideal face, and not rates of growth.", "celsius": [150, 250, 350], "pressures_Pa": {"precursor": 10, "inhibitor": 100, "co-reactant": 100}}, "surfaces": {"Ru(0001)": {"is": "bare Ru(0001)", "work_function_eV": {"r²SCAN+rVV10": 5.15}}, "HfO₂": {"is": "amorphous HfO₂ with 6.7 OH per nm²", "note": "This is one patch of 1.2 nm² of one glass, whose sites differ from each other and from other patches'.", "slab's_band_edges_from_the_vacuum_eV": {"r²SCAN+rVV10": {"highest_filled": -5.69, "lowest_empty": -1.4}, "HSE06-D3(BJ)": {"highest_filled": -6.39, "lowest_empty": -1.07}}}}, "precursor_on_the_clean_surfaces": {"Ru(0001)": {"cell": "1.01 nm², 64 atoms before the gas, 3×3 k-points and 510 eV", "whole_molecule": {"held_by": "4 bonds between its Hf and the face's Ru and 3 bonds between its Cl and the face's Ru", "shortest_distances_Å": {"its Hf to the face's Ru": 2.54, "its Cl to the face's Ru": 2.45}, "its_most_stretched_bond": "Hf–Cl, by 10%", "bader_charge_of_the_bound_molecule_e": -0.32, "binding_energy_eV": {"r²SCAN+rVV10": -2.91, "rev-vdW-DF2": -2.4, "optB88-vdW": -2.38, "spread": "0.53 eV (18%)"}, "vibrations": "calculated", "desorption": {"log10_prefactor_per_second_at_250_C": 17.1, "log10_rate_constant_per_second": {"r²SCAN+rVV10": [-16.3, -9.9, -5.6], "rev-vdW-DF2": [-10.2, -5.0, -1.4], "optB88-vdW": [-9.9, -4.7, -1.2], "spread": [6.4, 5.2, 4.4]}}}, "fastest_reaction_by_r²SCAN+rVV10_at_250_C": {"equation": "HfCl₄ → HfCl₃* + Cl*", "doubts": ["Some of these results are doubtful; see the notes after them."], "sort": "scission of its Hf–Cl bond", "lengths_at_its_top_Å": {"Hf–Cl, parting": 4.21}, "bader_charge_of_the_gas's_atoms_at_its_end_e": -0.28, "reaction_energy_eV": {"r²SCAN+rVV10": -2.92, "rev-vdW-DF2": -2.41, "optB88-vdW": -2.32, "spread": "0.60 eV (21%)"}, "vibrations": "calculated", "log10_prefactor_per_second_at_250_C": 12.7, "notes_on_the_results": {"doubts": ["By r²SCAN+rVV10 at 250 °C its product mostly falls back, so its rate rests on the assumed further step, and would be higher if that is quicker, as when its parts move apart on the metal or one of them desorbs.", "Its saddle is very loose, or another motion's."]}}}, "HfO₂": {"cell": "1.19 nm², 105 atoms before the gas, 1×1 k-points and 540 eV", "whole_molecule": {"held_by": "2 bonds between its Hf and the face's O, 1 bond between its Cl and the face's Hf and 2 hydrogen bonds between its Cl and the face's H", "shortest_distances_Å": {"its Hf to the face's O": 2.13, "its Cl to the face's Hf": 2.75, "its Cl to the face's H": 2.24}, "its_most_stretched_bond": "Hf–Cl, by 9%", "bader_charge_of_the_bound_molecule_e": -0.12, "binding_energy_eV": {"r²SCAN+rVV10": -2.85, "rev-vdW-DF2": -2.36, "optB88-vdW": -2.59, "HSE06-D3(BJ)": -3.03, "ωB97M-V": -3.01, "spread": "0.67 eV (24%)"}, "vibrations": "calculated", "desorption": {"log10_prefactor_per_second_at_250_C": 17.6, "log10_rate_constant_per_second": {"r²SCAN+rVV10": [-15.0, -8.7, -4.5], "rev-vdW-DF2": [-9.2, -4.1, -0.6], "optB88-vdW": [-11.9, -6.3, -2.5], "HSE06-D3(BJ)": [-17.2, -10.5, -6.0], "ωB97M-V": [-16.9, -10.3, -5.9], "spread": [8.0, 6.4, 5.4]}}}, "fastest_reaction_by_r²SCAN+rVV10_at_250_C": {"equation": "O–H* + HfCl₄ → O–HfCl₃* + HCl", "sort": "exchange of its Cl with the face's O–H", "lengths_at_its_top_Å": {"O–H, parting": 1.39, "H–Cl, forming": 1.43, "Hf–O, forming": 1.88}, "reaction_energy_with_the_by_product_in_the_gas_eV": {"r²SCAN+rVV10": -1.53, "rev-vdW-DF2": -1.23, "optB88-vdW": -1.38, "HSE06-D3(BJ)": -1.68, "ωB97M-V": -1.65, "spread": "0.45 eV (29%)"}, "desorption_barrier_of_the_by_product_eV": {"r²SCAN+rVV10": 0.39, "rev-vdW-DF2": 0.37, "optB88-vdW": 0.41, "HSE06-D3(BJ)": 0.42, "ωB97M-V": 0.34, "spread": "0.08 eV (21%)"}, "vibrations": "calculated", "log10_prefactor_per_second_at_250_C": 12.5}, "other_reactions": [{"equation": "HfCl₄ → HfCl₃* + Cl*", "r²SCAN+rVV10": {"reaction_energy_eV": -2.65}, "notes_on_the_results": {"doubts": ["At 250 °C its product mostly falls back."]}}]}}, "inhibitor_on_the_clean_surfaces": {"Ru(0001)": {"cell": "1.01 nm², 64 atoms before the gas, 3×3 k-points and 540 eV", "whole_molecule": {"held_by": "2 bonds between its C and the face's Ru, 2 bonds between its O and the face's Ru and 1 bond between its H and the face's Ru", "shortest_distances_Å": {"its C to the face's Ru": 2.16, "its O to the face's Ru": 2.12, "its H to the face's Ru": 1.82}, "its_most_stretched_bond": "C–O, by 12%", "bader_charge_of_the_bound_molecule_e": -0.56, "binding_energy_eV": {"r²SCAN+rVV10": -1.67, "rev-vdW-DF2": -1.35, "optB88-vdW": -1.28, "spread": "0.39 eV (23%)"}, "vibrations": "calculated", "desorption": {"log10_prefactor_per_second_at_250_C": 18.3, "log10_rate_constant_per_second": {"r²SCAN+rVV10": [-1.5, 4.8], "rev-vdW-DF2": [2.2, 5.3, 7.4], "optB88-vdW": [3.1, 6.0, 8.0]}}}, "fastest_reaction_by_r²SCAN+rVV10_at_250_C": {"equation": "butanal → C₄H₇O* + H*, by C–H scission", "doubts": ["Some of these results are doubtful; see the notes after them."], "sort": "scission of one of its C–H bonds", "lengths_at_its_top_Å": {"C–H, parting": 1.49}, "bader_charge_of_the_gas's_atoms_at_its_end_e": -0.89, "reaction_energy_eV": {"r²SCAN+rVV10": -2.26, "rev-vdW-DF2": -1.88, "optB88-vdW": -1.74, "spread": "0.52 eV (23%)"}, "vibrations": "calculated", "log10_prefactor_per_second_at_250_C": 13.0, "notes_on_the_results": {"doubts": ["Its reaction energy is that of a lower form of the product, to which no way was calculated."]}}}, "HfO₂": {"cell": "1.19 nm², 105 atoms before the gas, 1×1 k-points and 540 eV", "whole_molecule": {"held_by": "1 bond between its O and the face's Hf", "shortest_distances_Å": {"its O to the face's Hf": 2.38}, "bader_charge_of_the_bound_molecule_e": 0.0, "binding_energy_eV": {"r²SCAN+rVV10": -1.22, "rev-vdW-DF2": -1.01, "optB88-vdW": -1.24, "HSE06-D3(BJ)": -1.23, "ωB97M-V": -1.28, "spread": "0.27 eV (22%)"}, "vibrations": "calculated", "desorption": {"log10_prefactor_per_second_at_250_C": 17.8, "log10_rate_constant_per_second": {"r²SCAN+rVV10": [4.5, 7.1, 8.8], "rev-vdW-DF2": [7.0, 9.1, 10.5], "optB88-vdW": [4.4, 7.0, 8.7], "HSE06-D3(BJ)": [4.5, 7.0, 8.7], "ωB97M-V": [3.9, 6.5, 8.3], "spread": [3.1, 2.6, 2.2]}}}, "fastest_reaction_by_r²SCAN+rVV10_at_250_C": {"equation": "butanal → C₄H₇O* + H*, as an enolate", "doubts": ["Some of these results are doubtful; see the notes after them."], "sort": "loss of a proton from the carbon next to its C=O", "lengths_at_its_top_Å": {"C–H, parting": 1.37, "H–O, forming": 1.28, "O–Hf, forming": 2.19}, "bader_charge_of_the_gas's_atoms_at_its_end_e": -0.1, "reaction_energy_eV": {"r²SCAN+rVV10": -0.99, "rev-vdW-DF2": -0.76, "optB88-vdW": -0.91, "HSE06-D3(BJ)": -1.02, "ωB97M-V": -0.86, "spread": "0.26 eV (26%)"}, "vibrations": "calculated", "log10_prefactor_per_second_at_250_C": 12.6, "notes_on_the_results": {"doubts": ["By r²SCAN+rVV10 at 250 °C its product mostly falls back, so its rate rests on the assumed further step, and would be higher if that is quicker.", "Its reaction energy is that of a lower form of the product, to which no way was calculated."]}}, "other_reactions": [{"equation": "butanal → butanal*, bound by its C and its O", "r²SCAN+rVV10": {"reaction_energy_eV": -0.92}, "notes_on_the_results": {"doubts": ["At 250 °C its product mostly falls back."]}}, {"equation": "O–H* + butanal → O–(butanal·H)*", "r²SCAN+rVV10": {"reaction_energy_eV": -0.75}, "notes_on_the_results": {"doubts": ["At 250 °C its product mostly falls back.", "A neighbouring proton served, and at the path's end its group hasn't got the reacting group's own in return."]}}]}}, "inhibitor_layers": {"Ru(0001)": {"form": "a layer of C₄H₇O from butanal, held by C–Ru and O–Ru bonds (butanal → C₄H₇O* + ½ H₂)", "molecules_in_the_cell": 6, "molecules_per_nm2": 3.8, "height_Å": 4.8, "bonds_to_the_face": {"C–Ru": {"for_each_molecule": 3.0, "mean_Å": 2.32}, "O–Ru": {"for_each_molecule": 1.5, "mean_Å": 2.18}}, "share_of_the_face_hidden_from_above": 0.96, "widest_opening_from_above_Å": 0.7, "widest_opening_with_one_missing_Å": 2.8, "energy_of_adding_the_first_eV": {"r²SCAN+rVV10": -1.62, "rev-vdW-DF2": -1.35, "optB88-vdW": -1.27, "spread": "0.35 eV (22%)"}, "loss_by_H₂O": {"equation": "C₄H₇O* + H₂O → butanal + OH*", "doubts": ["Some of these results are doubtful; see the notes after them."], "reaction_energy_with_the_by_product_in_the_gas_eV": {"rev-vdW-DF2": 0.55, "optB88-vdW": 0.58}, "vibrations": "calculated", "log10_rate_per_molecule_per_second": {"optB88-vdW": [-0.5]}, "notes_on_the_results": {"doubts": ["This is of H₂O's binding. The face has rearranged under the bound molecule, in that 1 of its Ru–O bonds parted. The binding includes that, and no barrier to it was searched for.", "The layer is crowded, in that its weakest molecule gains 0.3 eV less than a lone one in r²SCAN+rVV10. Any one molecule's loss can relieve that, so a fast loss may only thin the layer."]}}}, "HfO₂": {"no_layer": "No layer was built, since by r²SCAN+rVV10 the whole molecule leaves within a second even at 100 °C, and no reaction that was found would leave a lasting product within an hour at 1 kPa and up to 400 °C."}}, "precursor_on_a_full_layer": {"Ru(0001)": {"cell": "1.57 nm², with 172 atoms in the slab and its layer, 2×2 k-points and a cutoff of 540 eV", "not_searched": ["The products of scission of its Hf–Cl bond didn't keep their bonds as DFT relaxed them.", "The products of an attack at the O that anchors the inhibitor, with a ligand going to the face's Ru didn't keep their bonds as DFT relaxed them."], "whole_molecule": {"held_by": "no bond or hydrogen bond, going by distances", "shortest_distances_Å": {"its Cl to an inhibitor's H": 2.87}, "height_of_its_Hf_above_the_undisturbed_layer's_highest_heavy_atom_Å": 2.0, "bader_charge_of_the_bound_molecule_e": 0.01, "binding_energy_eV": {"r²SCAN+rVV10": -0.48, "rev-vdW-DF2": -0.42, "optB88-vdW": -0.6, "spread": "0.18 eV (38%)"}, "vibrations": "estimated", "desorption": {"log10_prefactor_per_second_at_250_C": 16.5, "log10_rate_constant_per_second": {"r²SCAN+rVV10": [12.1, 12.9, "at once"], "rev-vdW-DF2": [12.8, "at once", "at once"], "optB88-vdW": [10.7, 11.8, 12.5], "spread": [2.1, null, null]}}}, "notes_on_the_results": {"doubts": ["The whole precursor binds more strongly once it has entered between the inhibitors, which is listed as a reaction."]}}}, "precursor_on_a_layer_with_one_molecule_missing": {"Ru(0001)": {"cell": "1.57 nm², with 160 atoms in the slab and its layer, 2×2 k-points and a cutoff of 540 eV", "doubts": ["Some of these results are doubtful; see the notes after them."], "not_searched": ["No further reaction was searched, since in the learned potential the precursor reacts freely with the face itself."], "whole_molecule": {"held_by": "bonding of its Hf to an inhibitor's O, bonding of its Hf to the face's Ru and bonding of its Cl to the face's Ru", "shortest_distances_Å": {"its Cl to the face's Ru": 2.43, "its Hf to the face's Ru": 2.78, "its Hf to an inhibitor's O": 2.04}, "height_of_its_Hf_above_the_undisturbed_layer's_highest_heavy_atom_Å": -1.9, "bader_charge_of_the_bound_molecule_e": -0.16, "binding_energy_eV": {"r²SCAN+rVV10": -2.58, "rev-vdW-DF2": -2.11, "optB88-vdW": -2.09, "spread": "0.49 eV (19%)"}, "vibrations": "estimated", "desorption": {"log10_prefactor_per_second_at_250_C": 17.6, "log10_rate_constant_per_second": {"r²SCAN+rVV10": [-12.4, -6.7, -2.8], "rev-vdW-DF2": [-6.8, -2.1, 1.0], "optB88-vdW": [-6.6, -1.9, 1.2], "spread": [5.8, 4.8, 4.0]}}}, "notes_on_the_results": {"doubts": ["The search moved inhibitors by up to 2.6 Å across the face, and the energies include that. No barrier to those moves was calculated, so the layer may block more than this shows."]}}}, "comparison": {"about": "These are calculated steps on ideal slabs, and no forecast of whether or where a film grows, even where the methods agree. A rule that we built on such steps called 22 of 50 published cases of selective deposition rightly (44%), where always saying “no selectivity” gets 25. What follows comes from the same states as the rates above. The precursor's uptake is how often an empty site gains it for at least a second. Where the bound molecule stays that long, every collision is assumed to count, less any that a calculated saddle before that state turns back. Otherwise it's the collisions times the chance of its likeliest reaction that leaves its central atom there. It has a range where a product can fall back or carry that atom off, or where the whole molecule, if it ignored its neighbours, would fill most sites but leaves within a second, as the further step that uses that state up takes a second or no time. Where r²SCAN+rVV10 has a by-product leave within that second, its calculated exit is the further step, and gives no range. By our own criterion the inhibitor stays where a lone molecule takes the layer's form within 100 s at 100 Pa, and then can't return to the gas within a second. A form that loses an H to a metal, or an acidic one to a bare metallic nitride's N or a metal's adsorbed O (whose hop to the metal is assumed), stays instead unless it's over 0.2 eV uphill in free energy, with that H adsorbed or gone as H₂ at 0.1 Pa, and always where we lack the H's energy. The layer is then taken to be complete, unless heat removes one of its molecules, or takes one over the top of a scission on a metal (other than a β hydrogen's), within a second, which may only thin it, and the precursor then has no rate. Nor has it where a form that wouldn't last crosses such a top, or loses one of two fragments other than H, sooner than it returns to the gas. Otherwise, where no form stays the surface is taken to be clean, though a few molecules may still break there, and where only another form does, whose layer wasn't calculated, the precursor has no rate. A layer is full by our own cut-off on what a further molecule gains, and a missing molecule's site is as it was before the inhibitor came. Further bonds, cross-links and reactions of a molecule's leftover ligands are left out, and only a few sorts of loss were searched. A form that has given off a by-product is assumed not to return, though on a hydroxylated oxide it might, by taking a neighbouring OH's proton.", "the_inhibitor's_fate": {"Ru(0001)": {"note": "These leave out its decomposition, which has no calculated rate.", "r²SCAN+rVV10": ["stays unless it decomposes", "stays unless it decomposes", "stays unless it decomposes"], "rev-vdW-DF2": ["stays unless it decomposes", "stays unless it decomposes", "stays unless it decomposes"], "optB88-vdW": ["stays unless it decomposes", "stays unless it decomposes", "stays unless it decomposes"]}, "HfO₂": {"r²SCAN+rVV10": ["doesn't stay", "doesn't stay", "doesn't stay"], "rev-vdW-DF2": ["doesn't stay", "doesn't stay", "doesn't stay"], "optB88-vdW": ["doesn't stay", "doesn't stay", "doesn't stay"], "HSE06-D3(BJ)": ["doesn't stay", "doesn't stay", "doesn't stay"], "ωB97M-V": ["doesn't stay", "doesn't stay", "doesn't stay"]}}, "log10_of_the_precursor's_uptake_on_Ru(0001)_over_that_on_HfO₂": {"without the inhibitor": {"r²SCAN+rVV10": [0.0, 0.0, 0.0], "rev-vdW-DF2": [0.0, 0.0, 0.0], "optB88-vdW": [0.0, 0.0, 0.0], "spread": [0.0, 0.0, 0.0]}}, "at_250_C": {"without the inhibitor": "By r²SCAN+rVV10, on Ru(0001) the precursor binds by 2.9 eV and stays, and is assumed to be taken up at every collision, which is an upper limit, as any barrier on its way in is left out. On HfO₂ the precursor binds by 2.8 eV and stays, and is assumed to be taken up at every collision, which is an upper limit, as any barrier on its way in is left out. Its calculated uptake is within tenfold on the two by all 3 methods. It's over 1 s⁻¹ on both by all 3 methods."}}}